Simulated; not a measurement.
{"formula": "MgV2O6", "space_group": "C2/m", "property": "dielectric response", "method": {"name": "r²SCAN perturbation theory, at 0 K", "program": "dft", "known_error": "In our tests against measurements, in r²SCAN, electronic permittivities under 5, in transition metals' compounds, were typically 10% off (4 crystals), and static ones under 20 were 4% off (85, mostly measured at room temperature)."}, "notes": ["The indices and the reflectance, at normal incidence, hold well below the gap and above the vibrations, and the polarisability is by Clausius and Mossotti's relation. A single permittivity is a mean over directions, and the single index and the reflectance follow from the mean electronic permittivity. The principal indices are listed lowest first, and the birefringence is their spread.", "Tensors have x along a and y in the plane of a and b, and a Born tensor is that of the atom at its site's listed position, with a row for each direction of the field. An element's sites are numbered in the structure's order.", "The listed frequencies are harmonic, at Γ and transverse, with each degenerate set given once. Stability away from Γ wasn't calculated.", "The remaining notes are on the crystal's structure and ground state.", "A real form can lie above another if it is made at high pressure or temperature. DFT can also misrank two forms, as r²SCAN puts rutile above anatase, and hcp Co above bcc.", "In our tests on thirteen oxides of pentavalent V, the gap in r²SCAN was from 13% narrower than the measured one to 30% wider, and more often wider."], "caution": "The crystal's structure or ground state is in some doubt; see the notes after the results.", "values": {"static_permittivity": 14.2, "electronic_permittivity": 4.67, "ionic_permittivity": 9.49, "refractive_index": 2.16, "principal_refractive_indices": [1.974, 2.139, 2.35], "birefringence": 0.375, "reflectance_below_the_gap": 0.135, "electronic_polarisability_Å3_per_formula_unit": 13.3, "static_permittivity_tensor": [[14.2, 0, 2.15], [0, 19.4, 0], [2.15, 0, 8.86]], "electronic_permittivity_tensor": [[4.58, 0, 0.04], [0, 5.52, 0], [0.04, 0, 3.9]], "born_charges_e": [{"site": "Mg", "mean": 2.66, "tensor": [[2.96, 0, -0.69], [0, 2.12, 0], [0.59, 0, 2.91]]}, {"site": "V", "mean": 4.82, "tensor": [[4.64, 0, 0.55], [0, 6.54, 0], [0.06, 0, 3.29]]}, {"site": "O1", "mean": -1.75, "tensor": [[-3.17, 0, 0.4], [0, -0.95, 0], [0.31, 0, -1.13]]}, {"site": "O2", "mean": -2.63, "tensor": [[-1.24, 0, 0.4], [0, -5.47, 0], [0.54, 0, -1.18]]}, {"site": "O3", "mean": -1.77, "tensor": [[-1.72, 0, -1.0], [0, -1.18, 0], [-1.21, 0, -2.43]]}], "infrared_active_frequencies_cm-1": [180, 212, 228, 295, 304, 335, 379, 419, 536, 549, 837, 907], "permittivity_that_each_adds": [0.2, 2.14, 1.05, 1.06, 0.33, 0.61, 0.07, 0.42, 2.74, 0.11, 0.5, 0.26], "other_optical_frequencies_cm-1": [158, 182, 203, 278, 283, 325, 335, 447, 530, 733, 862, 962], "highest_polar_longitudinal_frequency_cm-1": 1014}, "measured": ["The measured highest Raman-active phonon that isn't an LO mode is 925 cm⁻¹, by Raman spectroscopy, on a powder (Vasić et al., Nanomaterials, 2022).", "A measured frequency includes anharmonicity, which a harmonic one leaves out, and a mode that the measurement doesn't see can lie higher.", "Measured: highest zone-centre phonon 925 cm⁻¹ (powder, Raman).", "Measured: highest zone-centre phonon 922 cm⁻¹ (monoclinic brannerite-type, powder, 300 K, Raman)."], "structure": {"cell": {"a": 9.326, "b": 3.44, "c": 6.784, "beta": 111.57}, "sites": [["Mg", "2a", 0, 0, 0], ["V", "4i", 0.1952, 0, 0.6596], ["O", "4i", 0.0417, 0, 0.7267], ["O", "4i", 0.3085, 0, 0.4364], ["O", "4i", 0.3489, 0, 0.8854]], "relaxed_in": "r²SCAN", "starting_structure": "a measured one from the Crystallography Open Database"}, "ground_state": {"method": "r²SCAN", "program": "dft", "energy_above_hull_meV_per_atom": 13, "magnetic_order": "none"}, "notes_on_the_results": {"notes": ["Of the 9.49 that the ions add to the mean permittivity, 2.74 comes from the vibration at 536 cm⁻¹ (kinetic energy 84% O and 16% V), 2.14 from that at 212 cm⁻¹ (69% O and 27% Mg) and 1.06 from that at 295 cm⁻¹ (82% O and 18% V). The lowest vibration that adds 0.1 or more is at 180 cm⁻¹ (79% Mg and 13% V), and adds 0.20. The polar vibrations' mean frequency, weighted by what each adds and taken over inverse squares, is 295 cm⁻¹.", "The lowest optical vibration's kinetic energy is 55% V and 45% O, and the highest one's 83% O and 17% V.", "The structure's symmetry forbids piezoelectricity.", "The remaining notes are on the crystal's structure and ground state.", "The crystal lies 13 meV per atom above another structure of this formula, one built by analogy with a form of NiV₂O₆, in space group C2/c."]}, "run_times": {"this_property": ["r²SCAN DFPT Γ-point phonons, permittivity and Born charges with their ground state (9 atoms, 108 k-points, 160-point k-mesh for the field's response in a reduced basis): 2.5 min on 16 vCPUs (AMD EPYC)."]}}